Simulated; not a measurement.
{"title": "A matched pair for the selective deposition of HfO₂: HfCp(NMe₂)₃, with pyrrole as the inhibitor, on Cu(111) and on HfO₂", "precursor": "HfCp(NMe₂)₃ [(cyclopentadienyl)tris(dimethylamido)hafnium]", "inhibitor": "pyrrole", "co-reactant": "H₂O [water]", "series": ["Selective deposition: HfCp(NMe₂)₃ [(cyclopentadienyl)tris(dimethylamido)hafnium], after each inhibitor, on two surfaces. The first is bare Cu(111), and the second is amorphous HfO₂ with 6.7 OH per nm²"], "method": "Plane-wave PAW DFT, on periodic slabs. Learned potentials quenched any glass and proposed the poses and paths, and r²SCAN+rVV10 refined the lowest, so it gives the structures, bond lengths and charges. The other functionals' energies are single points on those structures, with hybrids only where the slab has a gap. A lower pose or path may exist, and only a few sorts of first reaction were searched. On a layer those were up to three sorts at what is left of the surface, and one attack on the inhibitor.", "known_errors": "Such calculations failed our test of whether they predict a measured selectivity. A kinetic rule, which we fixed beforehand, turned their energies into a call of growth on one surface, on the other, or with no selectivity. It was right for 22 of 50 published cases (44%), where always saying “no selectivity” is right for 25. Of the 25 selective cases it got 6 and had 3 backwards, and it called 9 of the other 25 selective. Where all the functionals agreed it was right for 19 of 38. On 24 further cases it got 11, as does that same guess. This tests the slabs, the energies and that rule together, and says nothing of any one energy's accuracy. The simpler comparisons of rates that are given here weren't tested themselves, and neither they nor the methods' agreement should be read as a forecast of whether or where a film grows. Each surface is one small, ideal patch, which is taken to stay as it is. A rate is that of the most reactive site that was found, however scarce, so a face with few such sites can seem as reactive as one with many. Steps, grain boundaries, dirt, later reactions, the precursor's decomposition in the gas and the growth of nuclei are left out, so a ratio of first steps' rates isn't a film's selectivity. This method's transition states missed our check against measurements: r²SCAN+rVV10 put 18 of 19, mostly of small molecules on silicon and metals, lower against the gas than experiments do, and was off by 0.38 eV on average (76% of their mean size, or 3.7 decades in a rate at 250 °C), and rev-vdW-DF2 by 0.30 eV (59%). A second check judged r²SCAN+rVV10's mean errors by pass marks that we fixed beforehand. Its measurements are mostly of small molecules, and its desorptions mostly of weakly bound ones, near 200 K. The 55 free-energy barriers to desorption from metals were 22% off, mostly too high, which passes, but is no better than guessing one value for all (rev-vdW-DF2 was 30% off, mostly too low, and misses). Without Au and Ag r²SCAN+rVV10's error is 32%, which would miss. The 31 on bare oxides and graphite were 18% off, which passes (rev-vdW-DF2 was 29% off, and misses). The 20 prefactors of desorption were 1.5 decades off, mostly too high, which only just passes, but is no better than guessing one value for all. The 16 free-energy barriers to a first reaction on metals were 26% off, mostly too low, which misses (rev-vdW-DF2 was 26% off, mostly too low, and misses). The 14 free-energy barriers to a layer's decomposition on metals were 51% off, mostly too high, which misses, and is no better than guessing one value for all (rev-vdW-DF2 was 50% off, and misses). The worst was four times too high, in a perfect layer that left its fragments no free site, and 3 more layers gave no value. The 10 chances that a precursor reacts at a collision were 4.2 decades off, too high in 8, which misses, and is no better than guessing one value for all (rev-vdW-DF2 was 4.0 decades off, too high in 8, and misses). About half of those references are our estimates from the dose that saturates a face, whereas the calculation is for its best site. The 12 chances that H₂ or CH₄ reacts at a collision with a metal were 1.6 decades off, too high in 12, which passes (rev-vdW-DF2 was 1.0 decades off, too high in 10, and passes). The 43 full layers' densities were 27% off, which misses. On metals the outcome was right for 42 of 43 molecules that react on heating, and 18 of 27 that leave whole, which misses. Another 5 of its slowest cases hadn't ended. No rate was checked for a precursor of Mo, Ru or Hf, on a native oxide, or for any precursor on a layer.", "definitions": "Energies are electronic ones, in eV, with no zero-point term. A binding energy, a top and a reaction energy count from the surface and the molecule apart, and are negative where they lie lower. A reaction's top is its highest saddle, or what stands in for one, and its products may lie higher still. Its barrier is that top above the whole molecule's bound state, as it's given. No barrier was searched between that state and the gas or a path's start, so the desorption barrier is taken as the binding's size. A reaction's values are those of the site where its path was followed, and its product may lie lower at another. A table of the fastest reaction's rates takes each method's own fastest at each temperature. But on a layer each reaction's way in from the gas was followed too, and gives the top where it's the harder step. A layer's loss counts from the intact layer, with any co-reactant apart. It's that of one of the better-held molecules, so a weaker one may go sooner, and the last ones later. A method that has no value for it is given r²SCAN+rVV10's in the fates. Those and the uptakes are a freshly dosed layer's, before any co-reactant. A star marks what is bound to the surface, and ·H a molecule or ligand that has taken up a hydrogen.", "rates": {"about": "Rates are by transition-state theory, from each named method's energies on r²SCAN+rVV10's structures, with a value for each temperature. The spread is the range of the methods' logarithms. rev-vdW-DF2 and optB88-vdW are close kin, so their agreement shows little. Gases are ideal, with their translation, rigid rotation, symmetry number and spin. Calculated vibrations are r²SCAN+rVV10's harmonic ones, of the whole molecule and of the surface's light atoms that it engages. A small imaginary one counts as real, and any under 50 cm⁻¹ is raised to that. Estimated vibrations come from a rule of ours, which turns a gas's rigid motions into soft vibrations and is fitted to calculated ones, so their prefactors are only typical ones. On 919 calculated states, most of them outside that fit, it misses the free energy's thermal part by 12% on average (about 13-fold in a rate at 280 °C), and by far more with bulky ligands, so it's shifted to match a like calculated state where there is one. For a bulky precursor that is bonded or reacting on an insulator's layer, that shift instead comes from fits of ours to how tightly its structure is held, made on about 4,000 calculated states. With each face left out in turn, they miss those states' thermal part by 5% on average (about threefold in a rate at 250 °C). They're less sure in the most crowded states, and at a top that is no saddle. On a conductor's layer the same fits are used, and are less sure, since they were made on insulators. They're corrected there by half of their mean miss on the clean face, for that precursor or else for others. Every site is taken to cover 0.2 nm², to match the calculated one, to ignore its neighbours and to trap each molecule that strikes it while it's empty. Desorption follows from that by detailed balance. “At once” marks a constant over kT/h, about 10¹³ s⁻¹, where this theory fails and no spread is given. A reaction's rate is how fast an unreacted site is converted for good, if that were its only reaction. A product can fall back until its by-product leaves, or until a further step uses it up, which is assumed to take a second. Only the time that a site spends unreacted is counted, so a rate can exceed that step's. A layer's group that leaves as a molecule counts as lost only once it's in the gas. An H atom that splits off an arriving molecule on a metal is assumed not to return. The rate includes the wait for a molecule, so it can't exceed the collisions, and methods that all reach that limit may still differ on the barrier. Tunnelling, other conformers and a weakly bound molecule's free gliding are left out, so the spread isn't the whole error. These are single steps on an ideal face, and not rates of growth.", "celsius": [150, 250, 350], "pressures_Pa": {"precursor": 10, "inhibitor": 100, "co-reactant": 100}}, "surfaces": {"Cu(111)": {"is": "bare Cu(111)", "work_function_eV": {"r²SCAN+rVV10": 4.93}}, "HfO₂": {"is": "amorphous HfO₂ with 6.7 OH per nm²", "note": "This is one patch of 1.2 nm² of one glass, whose sites differ from each other and from other patches'.", "slab's_band_edges_from_the_vacuum_eV": {"r²SCAN+rVV10": {"highest_filled": -5.69, "lowest_empty": -1.4}, "HSE06-D3(BJ)": {"highest_filled": -6.39, "lowest_empty": -1.07}}}}, "precursor_on_the_clean_surfaces": {"Cu(111)": {"cell": "0.88 nm², 64 atoms before the gas, 4×4 k-points and 510 eV", "doubts": ["Some of these results are doubtful; see the notes after them."], "whole_molecule": {"shortest_distances_Å": {"its N to the face's Cu": 2.24, "its Hf to the face's Cu": 3.09}, "its_most_stretched_bond": "Hf–N, by 4%", "bader_charge_of_the_bound_molecule_e": 0.0, "binding_energy_eV": {"r²SCAN+rVV10": -1.37, "rev-vdW-DF2": -0.8, "optB88-vdW": -1.01, "spread": "0.57 eV (42%)"}, "vibrations": "calculated", "desorption": {"log10_prefactor_per_second_at_250_C": 21.4, "log10_rate_constant_per_second": {"r²SCAN+rVV10": [5.9, 8.9, 10.8], "rev-vdW-DF2": [12.6, "at once", "at once"], "optB88-vdW": [10.1, 12.3, "at once"], "spread": [6.7, null, null]}}}, "fastest_reaction_by_r²SCAN+rVV10_at_250_C": {"equation": "HfCp(NMe₂)₃ → C₁₁H₂₂HfN₃* + H*, by C–H scission", "doubts": ["Some of these results are doubtful; see the notes after them."], "sort": "scission of one of its C–H bonds", "lengths_at_its_top_Å": {"C–H, parting": 1.83}, "bader_charge_of_the_gas's_atoms_at_its_end_e": 0.03, "barrier_eV": {"r²SCAN+rVV10": 0.72, "rev-vdW-DF2": 0.46, "optB88-vdW": 0.47, "spread": "0.26 eV (36%)"}, "reaction_energy_eV": {"r²SCAN+rVV10": -0.87, "rev-vdW-DF2": -0.5, "optB88-vdW": -0.7, "spread": "0.37 eV (43%)"}, "vibrations": "calculated", "log10_prefactor_per_second_at_250_C": 15.0, "notes_on_the_results": {"doubts": ["By r²SCAN+rVV10 at 250 °C its H could return within a second, so its rate holds only if that H is carried off."]}}, "other_reactions": [{"equation": "HfCp(NMe₂)₃ → Hf(C₅H₅)(NMe₂)₂* + NMe₂*", "doubts": ["Some of these results are doubtful; see the notes after them."], "r²SCAN+rVV10": {"reaction_energy_eV": -1.3}, "notes_on_the_results": {"doubts": ["At 250 °C its product mostly falls back.", "On its path the molecule comes near its periodic image, so the values include that contact."]}}, {"equation": "HfCp(NMe₂)₃ → Hf(NMe₂)₃* + C₅H₅*", "doubts": ["Some of these results are doubtful; see the notes after them."], "r²SCAN+rVV10": {"reaction_energy_eV": -1.75}, "notes_on_the_results": {"doubts": ["Another proposed path, which might be lower, came to nothing in DFT.", "On its path the molecule comes near its periodic image, so the values include that contact.", "Its reaction energy is that of a lower form of the product, to which no way was calculated."]}}], "notes_on_the_results": {"doubts": ["The bound molecule comes within 2.3 Å of its periodic image, so its energy includes that contact."]}}, "HfO₂": {"cell": "1.19 nm², 105 atoms before the gas, 1×1 k-points and 540 eV", "doubts": ["Some of these results are doubtful; see the notes after them."], "whole_molecule": {"shortest_distances_Å": {"its Hf to the face's O": 2.12, "its N to the face's Hf": 2.43, "its N to the face's H": 1.7}, "its_most_stretched_bond": "Hf–N, by 14%", "bader_charge_of_the_bound_molecule_e": 0.07, "binding_energy_eV": {"r²SCAN+rVV10": -1.75, "rev-vdW-DF2": -1.42, "optB88-vdW": -1.76, "HSE06-D3(BJ)": -1.78, "ωB97M-V": -1.88, "spread": "0.46 eV (26%)"}, "vibrations": "calculated"}, "fastest_reaction_by_r²SCAN+rVV10_at_250_C": {"equation": "O–H* + HfCp(NMe₂)₃ → O–Hf(C₅H₅)(NMe₂)₂* + HNMe₂", "doubts": ["Some of these results are doubtful; see the notes after them."], "sort": "exchange of its NMe₂ with the face's O–H", "lengths_at_its_top_Å": {"O–H, parting": 1.12, "H–N, forming": 1.45, "Hf–O, forming": 2.11}, "barrier_eV": {"r²SCAN+rVV10": 0.02, "rev-vdW-DF2": 0.02, "optB88-vdW": 0.02, "HSE06-D3(BJ)": 0.04, "ωB97M-V": 0.07, "spread": "0.05 eV"}, "reaction_energy_with_the_by_product_in_the_gas_eV": {"r²SCAN+rVV10": -1.68, "rev-vdW-DF2": -1.4, "optB88-vdW": -1.63, "HSE06-D3(BJ)": -1.87, "ωB97M-V": -1.83, "spread": "0.47 eV (28%)"}, "the_same_with_the_product_settled_to_a_lower_form_which_the_rates_do_not_use_eV": {"r²SCAN+rVV10": -1.89, "rev-vdW-DF2": -1.62, "optB88-vdW": -1.85, "HSE06-D3(BJ)": -2.09, "ωB97M-V": -2.02, "spread": "0.47 eV (25%)"}, "desorption_barrier_of_the_by_product_eV": {"r²SCAN+rVV10": 0.79, "rev-vdW-DF2": 0.63, "optB88-vdW": 0.79, "HSE06-D3(BJ)": 0.6, "ωB97M-V": 0.87, "spread": "0.27 eV (34%)"}, "vibrations": "calculated", "log10_prefactor_per_second_at_250_C": 12.5, "notes_on_the_results": {"doubts": ["Another proposed path, which might be lower, came to nothing in DFT."]}}, "other_reactions": [{"equation": "HfCp(NMe₂)₃ → Hf(C₅H₅)(NMe₂)₂* + NMe₂*", "doubts": ["Some of these results are doubtful; see the notes after them."], "r²SCAN+rVV10": {"reaction_energy_eV": -1.46}, "notes_on_the_results": {"doubts": ["No barrier was found.", "At 250 °C its product mostly falls back.", "Its path starts from a shallow minimum 1.08 eV above the bound molecule in r²SCAN+rVV10, so a molecule that has settled needs at least that much.", "On its path the molecule comes near its periodic image, so the values include that contact.", "Its reaction energy is that of a lower form of the product, to which no way was calculated."]}}, {"equation": "O–H* + HfCp(NMe₂)₃ → O–Hf(NMe₂)₃* + CpH", "doubts": ["Some of these results are doubtful; see the notes after them."], "r²SCAN+rVV10": {"reaction_energy_with_the_by_product_in_the_gas_eV": -0.36, "the_same_with_the_product_settled_to_a_lower_form_which_the_rates_do_not_use_eV": -1.19}, "notes_on_the_results": {"doubts": ["On its path the molecule comes near its periodic image, so the values include that contact."]}}], "notes_on_the_results": {"doubts": ["The face has rearranged under the bound molecule, in that 1 of its Hf–O bonds parted. The binding includes that, and no barrier to it was searched for."]}}}, "inhibitor_on_the_clean_surfaces": {"Cu(111)": {"cell": "0.88 nm², 64 atoms before the gas, 4×4 k-points and 510 eV", "whole_molecule": {"shortest_distances_Å": {"its C to the face's Cu": 2.63}, "bader_charge_of_the_bound_molecule_e": 0.1, "binding_energy_eV": {"r²SCAN+rVV10": -0.9, "rev-vdW-DF2": -0.64, "optB88-vdW": -0.7, "spread": "0.26 eV (29%)"}, "vibrations": "calculated", "desorption": {"log10_prefactor_per_second_at_250_C": 15.9, "log10_rate_constant_per_second": {"r²SCAN+rVV10": [6.4, 8.3, 9.5], "rev-vdW-DF2": [9.5, 10.7, 11.5], "optB88-vdW": [8.7, 10.1, 11.1], "spread": [3.1, 2.0]}}}, "fastest_reaction_by_r²SCAN+rVV10_at_250_C": {"equation": "pyrrole → NC₄H₄* + H*, by N–H scission", "doubts": ["Some of these results are doubtful; see the notes after them."], "sort": "scission of its N–H bond", "lengths_at_its_top_Å": {"N–H, parting": 1.52}, "bader_charge_of_the_gas's_atoms_at_its_end_e": -0.76, "barrier_eV": {"r²SCAN+rVV10": 1.14, "rev-vdW-DF2": 1.24, "optB88-vdW": 1.34, "spread": "0.20 eV (18%)"}, "top_eV": {"r²SCAN+rVV10": 0.24, "rev-vdW-DF2": 0.59, "optB88-vdW": 0.64, "spread": "0.40 eV (167%)"}, "reaction_energy_eV": {"r²SCAN+rVV10": -0.85, "rev-vdW-DF2": -0.31, "optB88-vdW": -0.29, "spread": "0.56 eV (66%)"}, "vibrations": "calculated", "log10_prefactor_per_second_at_250_C": 12.6, "notes_on_the_results": {"doubts": ["By r²SCAN+rVV10 at 250 °C its H could return within a second, so its rate holds only if that H is carried off.", "Its reaction energy is that of a lower form of the product, to which no way was calculated."]}}, "other_reactions": [{"equation": "pyrrole → C₄H₄N* + H*, by C–H scission", "doubts": ["Some of these results are doubtful; see the notes after them."], "r²SCAN+rVV10": {"reaction_energy_eV": -0.45}, "notes_on_the_results": {"doubts": ["Its reaction energy is that of a lower form of the product, to which no way was calculated."]}}]}, "HfO₂": {"cell": "1.19 nm², 105 atoms before the gas, 1×1 k-points and 540 eV", "whole_molecule": {"shortest_distances_Å": {"its C to the face's Hf": 2.98}, "bader_charge_of_the_bound_molecule_e": 0.04, "binding_energy_eV": {"r²SCAN+rVV10": -0.88, "rev-vdW-DF2": -0.7, "optB88-vdW": -0.89, "HSE06-D3(BJ)": -0.96, "ωB97M-V": -0.97, "spread": "0.27 eV (31%)"}, "vibrations": "calculated", "desorption": {"log10_prefactor_per_second_at_250_C": 16.6, "log10_rate_constant_per_second": {"r²SCAN+rVV10": [7.4, 9.2, 10.4], "rev-vdW-DF2": [9.6, 11.0, 11.9], "optB88-vdW": [7.4, 9.2, 10.4], "HSE06-D3(BJ)": [6.6, 8.5, 9.8], "ωB97M-V": [6.4, 8.4, 9.7], "spread": [3.2, 2.6, 2.2]}}}, "fastest_reaction_by_r²SCAN+rVV10_at_250_C": {"equation": "OH* + pyrrole → NC₄H₄* + H₂O", "doubts": ["Its top is the highest structure on the lowest way through all that DFT's search calculated, and may be no true saddle.", "Some of these results are doubtful; see the notes after them."], "sort": "condensation of its N–H with the face's O–H group", "lengths_at_its_top_Å": {"N–H, parting": 1.64, "H–O, forming": 1.03, "Hf–N, forming": 2.31}, "barrier_eV": {"r²SCAN+rVV10": 0.55, "rev-vdW-DF2": 0.53, "optB88-vdW": 0.59, "HSE06-D3(BJ)": 0.58, "ωB97M-V": 0.66, "spread": "0.13 eV (24%)"}, "top_eV": {"r²SCAN+rVV10": -0.34, "rev-vdW-DF2": -0.17, "optB88-vdW": -0.3, "HSE06-D3(BJ)": -0.38, "ωB97M-V": -0.3, "spread": "0.21 eV (62%)"}, "reaction_energy_with_the_by_product_in_the_gas_eV": {"r²SCAN+rVV10": 0.65, "rev-vdW-DF2": 0.73, "optB88-vdW": 0.67, "HSE06-D3(BJ)": 0.53, "ωB97M-V": 0.61, "spread": "0.20 eV (31%)"}, "the_same_with_the_product_settled_to_a_lower_form_which_the_rates_do_not_use_eV": {"r²SCAN+rVV10": 0.17, "rev-vdW-DF2": 0.26, "optB88-vdW": 0.19, "HSE06-D3(BJ)": 0.02, "ωB97M-V": 0.14, "spread": "0.24 eV (141%)"}, "desorption_barrier_of_the_by_product_eV": {"r²SCAN+rVV10": 1.08, "rev-vdW-DF2": 0.95, "optB88-vdW": 1.04, "HSE06-D3(BJ)": 0.97, "ωB97M-V": 1.09, "spread": "0.14 eV (13%)"}, "vibrations": "calculated", "log10_prefactor_per_second_at_250_C": 11.6, "notes_on_the_results": {"doubts": ["An approximate top stands in for its transition state, so its rate is rough.", "Its rate has the by-product leave before the product takes its settled form. If the two go together, the reaction may last more readily than its rate says, by up to 3.9 decades in r²SCAN+rVV10 at 250 °C."]}}, "other_reactions": [{"equation": "pyrrole → NC₄H₄* + H*, by N–H scission", "doubts": ["Its top is the highest structure on the lowest way through all that DFT's search calculated, and may be no true saddle.", "Some of these results are doubtful; see the notes after them."], "r²SCAN+rVV10": {"reaction_energy_eV": -0.69}, "notes_on_the_results": {"doubts": ["At 250 °C its product mostly falls back.", "Its reaction energy is that of a lower form of the product, to which no way was calculated."]}}]}}, "inhibitor_layers": {"Cu(111)": {"form": "a layer of C₄H₄N from pyrrole, held by N–Cu and C–Cu bonds (pyrrole → C₄H₄N* + ½ H₂)", "molecules_in_the_cell": 6, "molecules_per_nm2": 4.0, "height_Å": 3.9, "bonds_to_the_face": {"C–Cu": {"for_each_molecule": 1.2, "mean_Å": 2.24}, "N–Cu": {"for_each_molecule": 1.2, "mean_Å": 2.02}}, "share_of_the_face_hidden_from_above": 0.91, "widest_opening_from_above_Å": 2.5, "widest_opening_with_one_missing_Å": 2.8, "energy_of_adding_the_first_eV": {"r²SCAN+rVV10": -0.52, "rev-vdW-DF2": -0.14, "optB88-vdW": -0.16, "spread": "0.38 eV (73%)"}, "loss_by_H₂O": {"equation": "C₄H₄N* + H₂O → pyrrole + OH*", "doubts": ["Some of these results are doubtful; see the notes after them."], "top_eV": {"r²SCAN+rVV10": -0.22, "rev-vdW-DF2": -0.13, "optB88-vdW": -0.18, "spread": "0.09 eV (41%)"}, "note": "In r²SCAN+rVV10 its top is crossed far faster than this, and the rate is set by the escape of what leaves.", "reaction_energy_with_the_by_product_adsorbed_eV": {"r²SCAN+rVV10": -0.46, "rev-vdW-DF2": -0.33, "optB88-vdW": -0.41, "spread": "0.13 eV (28%)"}, "reaction_energy_with_the_by_product_in_the_gas_eV": {"r²SCAN+rVV10": 0.61, "rev-vdW-DF2": 0.56, "optB88-vdW": 0.57, "spread": "0.05 eV (8%)"}, "the_same_with_the_product_settled_to_a_lower_form_which_the_rates_do_not_use_eV": {"r²SCAN+rVV10": 0.47, "rev-vdW-DF2": 0.42, "optB88-vdW": 0.42, "spread": "0.05 eV (11%)"}, "vibrations": "calculated", "notes_on_the_results": {"doubts": ["This is of H₂O's binding. The face has rearranged under the bound molecule, in that 2 of its Cu–N and 1 of its Cu–C bonds parted. The binding includes that, and no barrier to it was searched for.", "The layer is crowded, in that its weakest molecule gains 0.3 eV less than a lone one in r²SCAN+rVV10. Any one molecule's loss can relieve that, so a fast loss may only thin the layer."]}}, "notes_on_the_results": {"doubts": ["At 200 °C, with the inhibitor at 100 Pa and what it gives off at 0.1 Pa, this layer's free energy is about 0.5 eV a cell above that of a layer of 3 molecules, by r²SCAN+rVV10 and a lone molecule's thermal terms. So it would fill only with more of the inhibitor, or less of that gas."]}}, "HfO₂": {"form": "a layer of C₄H₄N from pyrrole, held by N–Hf bonds, in place of some of the face's OH (pyrrole + OH* → C₄H₄N* + H₂O)", "molecules_in_the_cell": 4, "molecules_per_nm2": 3.3, "height_Å": 2.9, "bonds_to_the_face": {"C–Hf": {"for_each_molecule": 0.5, "mean_Å": 2.54}, "N–Hf": {"for_each_molecule": 1.0, "mean_Å": 2.19}}, "share_of_the_face_hidden_from_above": 0.7, "widest_opening_from_above_Å": 3.3, "widest_opening_with_one_missing_Å": 4.8, "face's_protons_left_in_the_cell": {"O–H": 4}, "energy_of_adding_the_first_eV": {"r²SCAN+rVV10": 0.16, "rev-vdW-DF2": 0.25, "optB88-vdW": 0.18, "HSE06-D3(BJ)": 0.02, "ωB97M-V": 0.13, "spread": "0.23 eV (144%)"}, "loss_by_heat": {"equation": "C₄H₄N* + H* → pyrrole", "doubts": ["Some of these results are doubtful; see the notes after them."], "top_eV": {"r²SCAN+rVV10": 0.59, "rev-vdW-DF2": 0.48, "optB88-vdW": 0.53, "HSE06-D3(BJ)": 0.59, "ωB97M-V": 0.72, "spread": "0.24 eV (41%)"}, "reaction_energy_with_the_by_product_in_the_gas_eV": {"r²SCAN+rVV10": 1.05, "rev-vdW-DF2": 0.85, "optB88-vdW": 1.01, "HSE06-D3(BJ)": 1.07, "ωB97M-V": 1.14, "spread": "0.29 eV (28%)"}, "vibrations": "calculated", "log10_rate_per_molecule_per_second": {"r²SCAN+rVV10": [5.3, 7.4, 8.7], "rev-vdW-DF2": [7.6, 9.0, 9.7], "optB88-vdW": [5.8, 7.8, 9.1], "HSE06-D3(BJ)": [5.0, 7.2, 8.6], "ωB97M-V": [4.2, 6.5, 7.8], "spread": [3.4, 2.5, 1.9]}, "notes_on_the_results": {"doubts": ["The layer is crowded, in that its weakest molecule gains 0.3 eV less than a lone one in r²SCAN+rVV10. Any one molecule's loss can relieve that, so a fast loss may only thin the layer."]}}, "loss_by_H₂O": {"equation": "C₄H₄N* + H₂O → pyrrole + OH*", "doubts": ["Some of these results are doubtful; see the notes after them."], "top_eV": {"r²SCAN+rVV10": -0.39, "rev-vdW-DF2": -0.29, "optB88-vdW": -0.32, "HSE06-D3(BJ)": -0.39, "ωB97M-V": -0.25, "spread": "0.14 eV (36%)"}, "reaction_energy_with_the_by_product_in_the_gas_eV": {"r²SCAN+rVV10": -0.3, "rev-vdW-DF2": -0.36, "optB88-vdW": -0.23, "HSE06-D3(BJ)": -0.21, "ωB97M-V": -0.19, "spread": "0.17 eV (57%)"}, "vibrations": "calculated", "notes_on_the_results": {"doubts": ["A stretch of its way has no located saddle, and a higher one may lie there.", "The layer is crowded, in that its weakest molecule gains 0.3 eV less than a lone one in r²SCAN+rVV10. Any one molecule's loss can relieve that, so a fast loss may only thin the layer."]}}, "notes_on_the_results": {"doubts": ["At 200 °C, with the inhibitor at 100 Pa and what it gives off at 0.1 Pa, this layer's free energy is about 0.9 eV a cell above that of a layer of 1 molecule, by r²SCAN+rVV10 and a lone molecule's thermal terms. So it would fill only with more of the inhibitor, or less of that gas."]}}}, "precursor_on_a_full_layer": {"Cu(111)": {"cell": "1.48 nm², with 162 atoms in the slab and its layer, 2×2 k-points and a cutoff of 510 eV", "not_searched": ["The clean face's reaction HfCp(NMe₂)₃ → Hf(NMe₂)₃* + C₅H₅* wasn't searched here."], "whole_molecule": {"shortest_distances_Å": {"its H to an inhibitor's N": 2.6}, "height_of_its_Hf_above_the_undisturbed_layer's_highest_heavy_atom_Å": 2.6, "bader_charge_of_the_bound_molecule_e": 0.09, "binding_energy_eV": {"r²SCAN+rVV10": -0.92, "rev-vdW-DF2": -0.82, "optB88-vdW": -1.13, "spread": "0.31 eV (34%)"}, "vibrations": "estimated", "desorption": {"log10_prefactor_per_second_at_250_C": 19.1, "log10_rate_constant_per_second": {"r²SCAN+rVV10": [9.5, 11.3, 12.6], "rev-vdW-DF2": [10.6, 12.3, "at once"], "optB88-vdW": [6.9, 9.3, 10.9], "spread": [3.7, 3.0, null]}}}, "fastest_reaction_by_r²SCAN+rVV10_at_250_C": {"equation": "HfCp(NMe₂)₃ → C₁₁H₂₂HfN₃* + H*, by C–H scission", "doubts": ["Some of these results are doubtful; see the notes after them."], "sort": "scission of one of its C–H bonds", "lengths_at_its_top_Å": {"C–H, parting": 1.72}, "barrier_eV": {"r²SCAN+rVV10": 1.03, "rev-vdW-DF2": 1.14, "optB88-vdW": 1.08, "spread": "0.11 eV (11%)"}, "top_eV": {"r²SCAN+rVV10": 0.11, "rev-vdW-DF2": 0.31, "optB88-vdW": -0.05, "spread": "0.36 eV (327%)"}, "vibrations": "estimated", "log10_prefactor_per_second_at_250_C": 11.9, "notes_on_the_results": {"doubts": ["By r²SCAN+rVV10 at 250 °C its H could return within a second, so its rate holds only if that H is carried off.", "Its saddle wasn't followed down to the reactants and the products.", "Its product has a HfC₁₁H₂₂N₃ with no bond to the face or the layer. Whether that would stay wasn't calculated.", "The search moved inhibitors by up to 2.8 Å across the face, and the energies include that. No barrier to those moves was calculated, so the layer may block more than this shows."]}}, "log10_rate_of_the_fastest_reaction_per_site_per_second": {"r²SCAN+rVV10": [-4.3, -4.2, -4.0], "rev-vdW-DF2": [-6.7, -6.1, -5.6], "optB88-vdW": [-2.3, -2.6, -2.7], "spread": [4.4, 3.5, 2.9]}, "other_reactions": [{"equation": "HfCp(NMe₂)₃ → Hf(C₅H₅)(NMe₂)₂* + NMe₂*", "doubts": ["Some of these results are doubtful; see the notes after them."], "notes_on_the_results": {"doubts": ["Its saddle wasn't followed down to the reactants and the products.", "Its product is a neutral HfC₁₃H₂₁N₃ with no bond to the face or the layer, which could desorb. That wasn't calculated, so its rate isn't that of anything's staying, and leaves out any escape before that product falls back.", "The search moved inhibitors by up to 2.4 Å across the face, and the energies include that. No barrier to those moves was calculated, so the layer may block more than this shows."]}}]}, "HfO₂": {"note": "These take the layer as given, though r²SCAN+rVV10 doesn't show it to stay at 150 or 250 or 350 °C.", "cell": "1.19 nm², with 133 atoms in the slab and its layer, 1×1 k-points and a cutoff of 540 eV", "not_searched": ["The clean face's reaction O–H* + HfCp(NMe₂)₃ → O–Hf(NMe₂)₃* + CpH wasn't searched here.", "The clean face's reaction HfCp(NMe₂)₃ → Hf(C₅H₅)(NMe₂)₂* + NMe₂* wasn't searched here."], "whole_molecule": {"shortest_distances_Å": {"its H to an inhibitor's N": 2.39}, "height_of_its_Hf_above_the_undisturbed_layer's_highest_heavy_atom_Å": 1.0, "bader_charge_of_the_bound_molecule_e": -0.01, "binding_energy_eV": {"r²SCAN+rVV10": -1.01, "rev-vdW-DF2": -0.87, "optB88-vdW": -1.27, "HSE06-D3(BJ)": -1.11, "ωB97M-V": -1.18, "spread": "0.40 eV (40%)"}, "vibrations": "estimated", "desorption": {"log10_prefactor_per_second_at_250_C": 19.1, "log10_rate_constant_per_second": {"r²SCAN+rVV10": [8.4, 10.5, 11.8], "rev-vdW-DF2": [10.1, 11.8, 13.0], "optB88-vdW": [5.3, 8.0, 9.8], "HSE06-D3(BJ)": [7.2, 9.5, 11.0], "ωB97M-V": [6.4, 8.8, 10.5], "spread": [4.8, 3.8, 3.2]}}}, "fastest_reaction_by_r²SCAN+rVV10_at_250_C": {"equation": "[C₄H₄N]* + HfCp(NMe₂)₃ → NMe₂* + [C₄H₄N]Hf(C₅H₅)(NMe₂)₂, where the inhibitor's group is in square brackets", "doubts": ["Some of these results are doubtful; see the notes after them."], "sort": "an attack at the N that anchors the inhibitor, with a ligand going to the face's Hf", "lengths_at_its_top_Å": {"Hf–N, parting": 2.84, "Hf–N, forming": 2.23, "N–Hf, forming": 2.17}, "barrier_eV": {"r²SCAN+rVV10": 1.31, "rev-vdW-DF2": 1.4, "optB88-vdW": 1.35, "HSE06-D3(BJ)": 1.3, "ωB97M-V": 1.19, "spread": "0.21 eV (16%)"}, "top_eV": {"r²SCAN+rVV10": 0.29, "rev-vdW-DF2": 0.54, "optB88-vdW": 0.08, "HSE06-D3(BJ)": 0.19, "ωB97M-V": 0.01, "spread": "0.53 eV (183%)"}, "reaction_energy_with_the_by_product_in_the_gas_eV": {"r²SCAN+rVV10": 0.11, "rev-vdW-DF2": 0.09, "optB88-vdW": 0.1, "HSE06-D3(BJ)": 0.13, "ωB97M-V": 0.11, "spread": "0.04 eV (36%)"}, "desorption_barrier_of_the_by_product_eV": {"r²SCAN+rVV10": 1.15, "rev-vdW-DF2": 0.96, "optB88-vdW": 1.38, "HSE06-D3(BJ)": 1.26, "ωB97M-V": 1.33, "spread": "0.42 eV (37%)"}, "vibrations": "calculated and estimated", "log10_prefactor_per_second_at_250_C": 9.5, "notes_on_the_results": {"doubts": ["Its saddle wasn't followed down to the reactants and the products.", "Other bonds changed too, or an inhibitor was pushed up, and the energies include that."]}}, "log10_rate_of_the_fastest_reaction_per_site_per_second": {"r²SCAN+rVV10": [-10.7, -9.8, -9.1], "rev-vdW-DF2": [-12.2, -10.5, -9.4], "optB88-vdW": [-8.2, -7.4, -6.8], "HSE06-D3(BJ)": [-9.4, -8.7, -8.3], "ωB97M-V": [-7.3, -7.0, -6.8], "spread": [4.9, 3.5, 2.6]}, "other_reactions": [{"equation": "O–H* + HfCp(NMe₂)₃ → O–Hf(C₅H₅)(NMe₂)₂* + HNMe₂", "doubts": ["Some of these results are doubtful; see the notes after them."], "r²SCAN+rVV10": {"reaction_energy_with_the_by_product_in_the_gas_eV": -0.08}, "notes_on_the_results": {"doubts": ["The search drew one of the face's own O atoms 2.3 Å up in the products, and the energies include that. No barrier to that was calculated.", "Other bonds changed too, or an inhibitor was pushed up, and the energies include that."]}}]}}, "precursor_on_a_layer_with_one_molecule_missing": {"Cu(111)": {"cell": "1.48 nm², with 153 atoms in the slab and its layer, 2×2 k-points and a cutoff of 510 eV", "not_searched": ["The clean face's reaction HfCp(NMe₂)₃ → Hf(NMe₂)₃* + C₅H₅* wasn't searched here."], "whole_molecule": {"shortest_distances_Å": {"its H to the face's Cu": 2.71}, "height_of_its_Hf_above_the_undisturbed_layer's_highest_heavy_atom_Å": 1.5, "bader_charge_of_the_bound_molecule_e": 0.04, "binding_energy_eV": {"r²SCAN+rVV10": -1.17, "rev-vdW-DF2": -0.95, "optB88-vdW": -1.3, "spread": "0.35 eV (30%)"}, "vibrations": "estimated", "desorption": {"log10_prefactor_per_second_at_250_C": 19.1, "log10_rate_constant_per_second": {"r²SCAN+rVV10": [6.5, 8.9, 10.5], "rev-vdW-DF2": [9.1, 11.0, 12.3], "optB88-vdW": [4.9, 7.6, 9.5], "spread": [4.2, 3.4, 2.8]}}}, "fastest_reaction_by_r²SCAN+rVV10_at_250_C": {"equation": "HfCp(NMe₂)₃ → C₁₁H₂₂HfN₃* + H*, by C–H scission", "doubts": ["Some of these results are doubtful; see the notes after them."], "sort": "scission of one of its C–H bonds", "lengths_at_its_top_Å": {"C–H, parting": 1.73}, "barrier_eV": {"r²SCAN+rVV10": 0.74, "rev-vdW-DF2": 0.7, "optB88-vdW": 0.7, "spread": "0.04 eV (5%)"}, "top_eV": {"r²SCAN+rVV10": -0.43, "rev-vdW-DF2": -0.26, "optB88-vdW": -0.6, "spread": "0.34 eV (79%)"}, "vibrations": "estimated", "log10_prefactor_per_second_at_250_C": 12.0, "notes_on_the_results": {"doubts": ["By r²SCAN+rVV10 at 250 °C its H could return within a second, so its rate holds only if that H is carried off.", "Its product has a HfC₁₁H₂₂N₃ with no bond to the face or the layer. Whether that would stay wasn't calculated."]}}, "log10_rate_of_the_fastest_reaction_per_site_per_second": {"r²SCAN+rVV10": [2.3, 1.2, 0.5], "rev-vdW-DF2": [0.2, -0.5, -0.9], "optB88-vdW": [3.9, 2.8, 1.9], "spread": [3.7, 3.3, 2.8]}}}, "comparison": {"about": "These are calculated steps on ideal slabs, and no forecast of whether or where a film grows, even where the methods agree. A rule that we built on such steps called 22 of 50 published cases of selective deposition rightly (44%), where always saying “no selectivity” gets 25. What follows comes from the same states as the rates above. The precursor's uptake is how often an empty site gains it for at least a second. Where the bound molecule stays that long, every collision is assumed to count, less any that a calculated saddle before that state turns back. Otherwise it's the collisions times the chance of its likeliest reaction that leaves its central atom there. It has a range where a product can fall back or carry that atom off, or where the whole molecule, if it ignored its neighbours, would fill most sites but leaves within a second, as the further step that uses that state up takes a second or no time. Where r²SCAN+rVV10 has a by-product leave within that second, its calculated exit is the further step, and gives no range. By our own criterion the inhibitor stays where a lone molecule takes the layer's form within 100 s at 100 Pa, and then can't return to the gas within a second. A form that loses an H to a metal, or an acidic one to a bare metallic nitride's N or a metal's adsorbed O (whose hop to the metal is assumed), stays instead unless it's over 0.2 eV uphill in free energy, with that H adsorbed or gone as H₂ at 0.1 Pa, and always where we lack the H's energy. The layer is then taken to be complete, unless heat removes one of its molecules, or takes one over the top of a scission on a metal (other than a β hydrogen's), within a second, which may only thin it, and the precursor then has no rate. Nor has it where a form that wouldn't last crosses such a top, or loses one of two fragments other than H, sooner than it returns to the gas. Otherwise, where no form stays the surface is taken to be clean, though a few molecules may still break there, and where only another form does, whose layer wasn't calculated, the precursor has no rate. A layer is full by our own cut-off on what a further molecule gains, and a missing molecule's site is as it was before the inhibitor came. Further bonds, cross-links and reactions of a molecule's leftover ligands are left out, and only a few sorts of loss were searched. A form that has given off a by-product is assumed not to return, though on a hydroxylated oxide it might, by taking a neighbouring OH's proton.", "the_inhibitor's_fate": {"Cu(111)": {"note": "These leave out its decomposition, which has no calculated rate.", "r²SCAN+rVV10": ["stays but may not fill its layer", "stays but may not fill its layer", "stays only if its by-product can't return"], "rev-vdW-DF2": ["doesn't stay", "doesn't stay", "doesn't stay"], "optB88-vdW": ["reacts too slowly to stay", "doesn't stay", "doesn't stay"]}, "HfO₂": {"r²SCAN+rVV10": ["has no known fate (its layer's energies and a lone molecule's disagree)", "thins or decomposes", "thins or decomposes"], "rev-vdW-DF2": ["has no known fate (its layer's energies and a lone molecule's disagree)", "thins or decomposes", "thins or decomposes"], "optB88-vdW": ["has no known fate (its layer's energies and a lone molecule's disagree)", "thins or decomposes", "thins or decomposes"], "HSE06-D3(BJ)": ["thins or decomposes", "thins or decomposes", "thins or decomposes"], "ωB97M-V": ["thins or decomposes", "thins or decomposes", "thins or decomposes"]}}, "log10_of_the_precursor's_uptake_on_Cu(111)_over_that_on_HfO₂": {"without the inhibitor": {"r²SCAN+rVV10": [0.0, -0.1, -0.8], "rev-vdW-DF2": [-1.6, -2.5, -2.8], "optB88-vdW": [-0.1, -0.8, -1.6], "spread": [1.6, 2.0]}}, "at_250_C": {"without the inhibitor": "By r²SCAN+rVV10, on Cu(111) the precursor is taken up by reacting (HfCp(NMe₂)₃ → C₁₁H₂₂HfN₃* + H*, by C–H scission), at about 10^4 s⁻¹. On Cu(111) that holds only if the H that it loses doesn't return, which is unlikely unless it reacts further, as the step is uphill in free energy even with that H gone as H₂. On HfO₂ the precursor is taken up by reacting (O–H* + HfCp(NMe₂)₃ → O–Hf(C₅H₅)(NMe₂)₂* + HNMe₂), at about 10^4 s⁻¹. Its calculated uptake is within tenfold on the two by r²SCAN+rVV10 and optB88-vdW, but at least tenfold faster on HfO₂ by rev-vdW-DF2. It's over 1 s⁻¹ on both by all 3 methods."}}, "run_times": {"about": "Measured hours of all the calculations that this pair draws on, most of which other records share. A card is a GPU.", "programs": ["dft", "dft", "PET-MAD-S 1.6.0", "dft-python", "simple-dftd3 1.7"], "r²SCAN+rVV10": {"core_hours": 2211.58, "card_hours": 0.13}, "rev-vdW-DF2": {"core_hours": 219.92}, "optB88-vdW": {"core_hours": 217.32}, "HSE06-D3(BJ)": {"core_hours": 76.55, "card_hours": 0.26}, "ωB97M-V": {"core_hours": 174.4, "card_hours": 0.66}, "searches, and other runs": {"core_hours": 937.55, "card_hours": 0.42}}}